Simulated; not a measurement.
{"formula": "AgAlS2", "space_group": "R3m", "property": "dielectric response", "method": {"name": "r²SCAN perturbation theory, at 0 K", "program": "dft", "known_error": "In our tests against measurements, in r²SCAN, electronic permittivities over 5, in transition metals' compounds, were typically 16% too high (12 crystals)."}, "notes": ["The indices and the reflectance, at normal incidence, hold well below the gap and above the vibrations, and the polarisability is by Clausius and Mossotti's relation. A single permittivity is a mean over directions, and the single index and the reflectance follow from the mean electronic permittivity. The principal indices are listed lowest first, and the birefringence is their spread.", "Tensors have x along a and y in the plane of a and b, and a Born tensor is that of the atom at its site's listed position, with a row for each direction of the field. An element's sites are numbered in the structure's order.", "The listed frequencies are harmonic, at Γ and transverse, with each degenerate set given once, and a negative one is imaginary. Stability away from Γ wasn't calculated.", "The remaining notes are on the crystal's structure and ground state.", "r²SCAN puts Cu's and Ag's filled d levels too high, so such a compound's gap is typically 0.6 to 1.1 eV too narrow, and can close."], "caution": "Some of these results are doubtful; see the notes after them.", "structure": {"cell": {"a": 3.517, "c": 20.664}, "sites": [["Ag", "3a", 0, 0, 0], ["Al", "3a", 0, 0, 0.1563], ["S", "3a", 0, 0, 0.4226], ["S", "3a", 0, 0, 0.8832]], "relaxed_in": "r²SCAN", "starting_structure": "a calculated one from the Materials Project"}, "values": {"static_permittivity": null, "electronic_permittivity": 6.7, "ionic_permittivity": null, "refractive_index": 2.59, "principal_refractive_indices": [2.508, 2.508, 2.742], "birefringence": 0.235, "reflectance_below_the_gap": 0.196, "electronic_polarisability_Å3_per_formula_unit": 11.5, "static_permittivity_tensor": null, "electronic_permittivity_tensor": [[6.29, 0, 0], [0, 6.29, 0], [0, 0, 7.52]], "born_charges_e": [{"site": "Ag", "mean": 1.14, "tensor": [[1.03, 0, 0], [0, 1.03, 0], [0, 0, 1.35]]}, {"site": "Al", "mean": 3.13, "tensor": [[3.46, 0, 0], [0, 3.46, 0], [0, 0, 2.47]]}, {"site": "S1", "mean": -2.35, "tensor": [[-2.45, 0, 0], [0, -2.45, 0], [0, 0, -2.14]]}, {"site": "S2", "mean": -1.92, "tensor": [[-2.05, 0, 0], [0, -2.05, 0], [0, 0, -1.68]]}], "infrared_active_frequencies_cm-1": [-18, 193, 201, 319, 353, 447], "permittivity_that_each_adds": null, "other_optical_frequencies_cm-1": [], "highest_polar_longitudinal_frequency_cm-1": 484}, "measured": ["Measured on AgAlS2 (chalcopyrite, I-42d): refractive index 2.3."], "ground_state": {"method": "r²SCAN", "program": "dft", "energy_above_hull_meV_per_atom": 89, "magnetic_order": "none"}, "notes_on_the_results": {"notes": ["The static permittivity is too unsure to count as a result. A polar vibration, at 18i cm⁻¹, is too near zero to tell whether the crystal would distort, since for such a vibration a real frequency under 20 cm⁻¹ can't be told from an imaginary one. From the electrons and the real vibrations alone, the static permittivity would be 12.3 in the plane of a and b and 9.83 along c, with a mean of 11.5. That leaves out a polar vibration that came out imaginary or at zero, so a real crystal's value may be far higher for a field along that vibration's dipole.", "The lowest optical vibration's kinetic energy is 46% Ag, 36% S and 18% Al, and the highest one's 59% Al and 41% S.", "By site, the lowest vibration's kinetic energy is 46% Ag, 20% S2, 18% Al and 16% S1.", "The remaining notes are on the crystal's structure and ground state.", "The crystal lies 89 meV per atom above another structure of this formula, a measured one (COD 1509153) in space group I-42d."]}, "run_times": {"this_property": ["r²SCAN DFPT Γ-point phonons, permittivity and Born charges with their ground state (4 atoms, 242 k-points, further k-points of its own for the field's response): 46 s on 4 vCPUs (Intel Xeon).", "r²SCAN DFPT Γ-point phonons with their ground state (4 atoms, 864 k-points): 24 s on 16 vCPUs (Intel Xeon).", "Together these used 9.5 vCPU-minutes."]}}